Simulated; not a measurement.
{"formula": "Ag2Au3Zn2", "space_group": "Immm", "property": "orbital make-up of the electronic states", "method": {"name": "r²SCAN, with Löwdin's projections of the states", "program": "our DFT code", "known_error": "In our tests on 61 crystals, our DFT code and VASP agreed within 0.05 eV on a centre and 1 point on a share nine times in ten, but another choice of orbitals often changes a share by 10 to 60% of itself, and typically moves a centre by 0.1 eV, or by 0.3 for an early metal's d and 0.7 for a metal's p."}, "notes": ["Our DFT code projects the states on free atoms' orbitals, made orthogonal by Löwdin's method, and our own script averages over energy, so counts and shares are approximate.", "A shell's centre is the mean energy of the middle 80% of its filled states, over all its element's atoms, and its marks are the means around their 10% and 90% points. Its count includes its share of the bonds, so a formally empty shell has one too.", "In our tests against measurement (in arXiv:1505.05245 and arXiv:2007.11150), r²SCAN put the d states of Zn and Cd 1.6 to 3.2 eV too high.", "Energies are from the Fermi level, and states are counted down to −12 eV, or −17 for Zn 3d. A shell may have gaps between its marks, so its centre is a mean and needn't be a level. Weight in a distant band can pull a mark far out, and the centre too.", "Densities of states are of both spins, and are converged to about 5%, except beside narrow peaks and in dips. Those at the Fermi level are averaged over about 0.1 eV, so beside a steep edge they take in its tail.", "These states are calculated without spin–orbit coupling, which would split Au 5d."], "caution": "Some of these results are doubtful; see the notes after them.", "structure": {"cell": {"a": 2.864, "b": 4.195, "c": 19.456}, "sites": [["Ag", "4i", 0, 0, 0.4282], ["Au", "2a", 0, 0, 0], ["Au", "4j", 0.5, 0, 0.2965], ["Zn", "4j", 0.5, 0, 0.1556]], "relaxed_in": "r²SCAN", "starting_structure": "a calculated one from the Alexandria database"}, "values": {"filled_shells": {"Ag 4d": {"electrons_per_atom": 9.9, "centre_eV": -4.93, "lower_mark_eV": -6.4, "upper_mark_eV": -3.3}, "Au 5d": {"electrons_per_atom": 9.8, "centre_eV": -4.73, "lower_mark_eV": -6.7, "upper_mark_eV": -3.1}, "Zn 3d": {"electrons_per_atom": 10.0, "centre_eV": -7.8, "lower_mark_eV": -8.1, "upper_mark_eV": -6.8}}, "states_at_the_fermi_level_per_eV_per_atom": 0.27, "mean_states_per_eV_per_atom_in_ranges_from_the_fermi_level": {"−1.5 to 0 eV": 0.26, "−0.3 to 0 eV": 0.26, "0 to 0.3 eV": 0.29, "0 to 1.5 eV": 0.23}, "shares_at_the_fermi_level_percent": {"Au 5d": 11, "Ag 4d": 5, "the rest": 84}, "states_at_the_fermi_level_per_eV_per_atom_of_its_element": {"Ag 4d": 0.043, "Au 5d": 0.071, "Zn 3d": 0.004}}, "ground_state": {"method": "r²SCAN", "program": "our DFT code", "energy_above_hull_meV_per_atom": 66, "magnetic_order": "none"}, "notes_on_the_results": {"notes": ["Within 1.5 eV of the Fermi level the density of states, per eV and atom and averaged over about 0.1 eV, is highest (0.29) at −0.65 eV. Within 1.5 eV of the Fermi level it is lowest (0.20) at +1.45 eV.", "The rest of the states lies in shells that aren't named, such as most elements' outer s, or in no orbital, as between the atoms. At the Fermi level it is so large that the named shells are a poor description. Most metals' empty p shells aren't projected on, so their neighbours' counts and shares take in part of that weight."]}, "run_times": {"this_property": ["Our DFT code, r²SCAN single point with density of states (7 atoms, 12×12×12 k-mesh, 23×23×23 k-mesh for the density of states): 40 s on 16 vCPUs (AMD EPYC)."]}}